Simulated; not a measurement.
{"material": "amorphous SiO₂/largely crystalline HfO₂ with an oxide layer of Tl", "family": "dipole layers between amorphous silica and largely crystalline hafnia", "design": {"dopant": "Tl", "codopant": null, "share": 50}, "added_cations_1e14_per_cm2": {"Tl": 7.26}, "method": "Learned potentials made this structure. NEP89 quenched the two films, and PET-MAD relaxed them, and then, with every mass set to 25 u, melted the middle of the stack at 5000 K, held it at 3200 K for 4.5 ps, cooled it to 1400 K in 9 ps and then to 100 K, and relaxed it. r²SCAN at 500 eV (PAW, Γ point, dipole correction) then relaxed it for up to 12 steps, towards 0.12 eV/Å. Atoms tagged 0 stayed where the potentials put them, and those tagged 2 moved as one body. The undoped stacks' and crystalline oxides' values were calculated beforehand in the DFT code, with the same PAW files. A threshold shift is the vacuum step of a blank, which is the same stack with a layer of HfO₂, less this stack's.", "check_against_measurements": "This method missed its check: for six elements, differences between mean shifts were 0.32 V off, where 0.25 was allowed and predicting no change gives 0.44. That supports a large change's direction, and not its size. The other quantities are unchecked. No measured shift was compared for Tl.", "limits": "There is no silicon channel, gate metal or fixed charge, and the layer was put at the interface by hand. The potentials have no explicit long-range electrostatics. PET-MAD's energies favour large dipoles more than r²SCAN's do, so it probably exaggerates differences between layers. The slab's free faces can set its gap. The melt's height is fixed by an assumed volume for each oxide, which the added thickness mostly repeats.", "note": "This is one small glass. Its step scatters from glass to glass by 0.6 to 1.2 V, depending on the layer, so only the mean of many is a prediction. A state's shares are as the DFT code divides it among the atoms, and another division would give other shares.", "zero_of_the_shifts": "The blank only adds HfO₂ to HfO₂, which should shift nothing, yet its vacuum step lies 0.26 ± 0.05 V from that of the stack with no layer, for an unknown cause. So the zero of these shifts is unsure by about that much, and those from the blank were mostly more negative than the measured ones.", "threshold_shift_of_all_cells_V": {"mean": -1.111, "standard_error": 0.082, "cells": 122, "mean_from_the_stack_with_no_layer": -0.859}, "r2SCAN": {"vacuum_step_hafnia_less_silica_eV": -0.053, "slab_gap_eV": 2.928, "highest_filled_state_shares": {"O": 0.67, "Si": 0.0, "Hf": 0.04, "Tl": 0.29}, "lowest_empty_state_shares": {"O": 0.28, "Si": 0.01, "Hf": 0.03, "Tl": 0.68}, "threshold_shift_V": -1.565, "largest_force_left_eV_per_angstrom": 0.084, "dopants": {"Tl": {"effective_coordination_number": 3.22, "oxygen_bond_angstrom": 2.654, "share_of_its_oxygens_on_Si": 0.29, "share_of_its_oxygens_on_Hf": 0.71}}, "Si_O_Si_bridges": 47, "oxygens_on_one_Si": 2, "O_O_bonds": 0}, "structure_from_the_learned_potentials": {"cell_angstrom": [10.5, 10.5, 29.0], "elements": "O O O O Si O Si O O O O O Si O O Si Si Si O Si Si O O O Si O Si O O Si O O O Si O O O O O Si Si O O Si O O O O O Si Si O O O O O O Si Si O Si O O O Si Si O O Si O O Si O O Hf Hf O O O O O O O O O Hf Hf O Hf O Hf Hf Hf Hf O O Hf O Hf O O O O O O O O Hf Hf O Hf Hf Hf O O O Hf O O O O O O Hf O Hf O O O O O O Hf Hf O O O Hf O O O O Hf Hf Tl O Tl Tl Tl Tl O Tl O Tl Tl O", "tags": "101100001101111010111001000011101101111100010001011101000000111001010010112112121122211212111222212212111212222211222221211211111212212111122212111111111111", "positions_angstrom": [[4.225, 8.34, 9.87], [8.443, 6.073, 7.685], [6.444, 5.075, 12.238], [4.855, 10.024, 11.807], [9.724, 2.888, 8.166], [2.887, 0.908, 7.871], [4.263, 3.494, 6.838], [10.034, 6.24, 5.675], [0.59, 9.315, 10.079], [2.932, 1.552, 12.274], [4.219, 4.968, 6.172], [9.937, 6.552, 10.043], [3.35, 1.887, 9.107], [5.017, 5.844, 10.132], [1.02, 6.36, 12.326], [7.697, 0.242, 5.696], [1.902, 2.572, 11.533], [8.454, 5.959, 6.052], [9.265, 0.366, 11.478], [2.404, 5.701, 11.767], [5.359, 6.149, 11.68], [3.634, 6.554, 8.033], [2.22, 6.694, 5.869], [0.309, 2.421, 11.834], [1.938, 1.7, 6.784], [7.77, 4.581, 5.461], [6.352, 8.117, 5.955], [4.83, 7.526, 5.811], [7.797, 5.048, 10.0], [4.484, 1.145, 11.776], [5.505, 1.938, 12.662], [3.028, 2.708, 6.082], [8.898, 8.802, 8.813], [9.04, 5.586, 9.09], [8.655, 2.882, 6.979], [9.327, 1.989, 9.47], [5.967, 7.688, 11.695], [3.881, 6.111, 12.464], [2.036, 2.309, 9.956], [9.419, 1.949, 11.088], [7.491, 9.409, 8.339], [9.236, 10.458, 5.252], [0.541, 7.594, 7.77], [10.419, 9.637, 11.582], [6.641, 9.567, 5.223], [3.904, 3.24, 8.431], [10.012, 4.357, 8.801], [6.604, 9.59, 9.743], [6.643, 8.289, 7.538], [3.832, 6.802, 9.551], [7.874, 4.616, 11.558], [0.961, 9.972, 12.703], [7.672, 0.173, 7.33], [9.617, 8.223, 11.975], [0.144, 10.117, 7.537], [0.609, 8.67, 5.368], [5.844, 3.1, 6.667], [0.024, 8.908, 8.618], [0.727, 7.261, 6.169], [7.322, 1.73, 5.144], [10.055, 6.695, 11.661], [2.321, 4.101, 11.922], [2.474, 6.311, 10.277], [1.306, 0.767, 5.612], [0.179, 10.134, 5.907], [5.456, 8.978, 10.726], [0.671, 2.4, 7.585], [8.303, 3.039, 11.68], [3.73, 6.478, 6.436], [7.495, 7.1, 5.409], [4.459, 1.346, 10.133], [7.357, 3.101, 6.05], [3.555, 8.789, 16.575], [2.621, 6.134, 16.046], [7.415, 7.122, 23.428], [0.984, 3.77, 19.692], [0.039, 3.57, 17.906], [8.563, 1.872, 23.856], [1.792, 3.42, 15.539], [8.889, 3.623, 22.043], [8.076, 2.915, 16.644], [9.808, 0.542, 17.607], [3.313, 5.368, 23.854], [0.915, 3.619, 21.85], [0.876, 8.871, 23.809], [6.092, 10.499, 19.72], [8.937, 2.186, 18.413], [8.564, 8.87, 23.856], [6.813, 4.301, 17.259], [6.164, 3.624, 21.844], [3.198, 7.168, 17.64], [4.903, 3.525, 19.491], [0.616, 7.171, 19.656], [7.415, 3.622, 23.43], [3.319, 8.875, 23.852], [6.123, 8.873, 23.797], [4.755, 8.874, 22.323], [9.975, 7.642, 18.017], [10.007, 8.872, 22.334], [3.318, 1.872, 23.852], [4.959, 5.439, 20.153], [3.634, 3.622, 22.035], [10.14, 8.93, 20.176], [5.203, 7.246, 17.859], [1.7, 5.666, 18.481], [3.639, 7.122, 22.043], [2.859, 3.221, 19.288], [4.754, 1.874, 22.323], [7.418, 0.121, 23.429], [0.874, 1.873, 23.811], [10.006, 1.873, 22.335], [2.168, 3.62, 23.433], [6.14, 7.128, 19.689], [5.536, 0.11, 17.796], [8.887, 7.125, 22.038], [6.118, 5.373, 23.8], [2.168, 7.122, 23.434], [6.165, 7.12, 21.842], [0.917, 7.125, 21.849], [2.262, 8.113, 19.12], [3.638, 0.125, 22.036], [7.251, 5.634, 15.763], [7.362, 8.69, 19.468], [2.173, 0.122, 23.435], [7.52, 5.973, 18.4], [5.582, 9.034, 16.683], [7.761, 8.646, 16.806], [10.197, 2.214, 20.088], [7.013, 3.284, 19.0], [0.87, 5.376, 23.801], [10.024, 5.807, 15.886], [8.561, 5.375, 23.853], [4.752, 5.372, 22.325], [1.118, 4.893, 16.608], [6.122, 1.875, 23.797], [4.966, 8.809, 20.204], [10.32, 5.381, 20.251], [8.516, 6.782, 16.834], [4.891, 3.904, 17.497], [8.891, 0.122, 22.044], [0.917, 0.121, 21.854], [6.166, 0.121, 21.843], [9.019, 9.471, 18.547], [10.002, 5.375, 22.329], [7.052, 0.949, 14.085], [5.714, 9.376, 14.785], [7.534, 7.976, 13.929], [4.014, 4.167, 14.756], [2.076, 0.118, 19.666], [3.184, 8.717, 14.011], [7.942, 0.634, 19.318], [0.466, 0.854, 14.648], [8.997, 5.593, 12.267], [3.081, 1.699, 16.985], [9.177, 3.799, 14.623], [4.941, 1.643, 20.201]]}, "structure_after_r2SCAN": {"cell_angstrom": [10.5, 10.5, 29.0], "elements": "O O O O Si O Si O O O O O Si O O Si Si Si O Si Si O O O Si O Si O O Si O O O Si O O O O O Si Si O O Si O O O O O Si Si O O O O O O Si Si O Si O O O Si Si O O Si O O Si O O Hf Hf O O O O O O O O O Hf Hf O Hf O Hf Hf Hf Hf O O Hf O Hf O O O O O O O O Hf Hf O Hf Hf Hf O O O Hf O O O O O O Hf O Hf O O O O O O Hf Hf O O O Hf O O O O Hf Hf Tl O Tl Tl Tl Tl O Tl O Tl Tl O", "tags": "101100001101111010111001000011101101111100010001011101000000111001010010112112121122211212111222212212111212222211222221211211111212212111122212111111111111", "positions_angstrom": [[4.235, 8.297, 9.886], [8.443, 6.073, 7.685], [6.469, 5.041, 12.24], [4.862, 9.986, 11.802], [9.724, 2.888, 8.166], [2.887, 0.908, 7.871], [4.263, 3.494, 6.838], [10.034, 6.24, 5.675], [0.588, 9.3, 10.081], [2.966, 1.53, 12.256], [4.219, 4.968, 6.172], [9.942, 6.559, 10.042], [3.362, 1.88, 9.11], [5.038, 5.809, 10.133], [1.044, 6.34, 12.319], [7.697, 0.242, 5.696], [1.913, 2.539, 11.541], [8.454, 5.959, 6.052], [9.265, 0.341, 11.453], [2.425, 5.662, 11.778], [5.382, 6.116, 11.682], [3.634, 6.554, 8.033], [2.22, 6.694, 5.869], [0.319, 2.397, 11.81], [1.938, 1.7, 6.784], [7.77, 4.581, 5.461], [6.352, 8.117, 5.955], [4.83, 7.526, 5.811], [7.806, 5.046, 10.004], [4.505, 1.108, 11.761], [5.549, 1.869, 12.652], [3.028, 2.708, 6.082], [8.898, 8.794, 8.793], [9.043, 5.589, 9.096], [8.655, 2.882, 6.979], [9.334, 1.981, 9.46], [5.996, 7.65, 11.694], [3.905, 6.071, 12.466], [2.056, 2.308, 9.958], [9.427, 1.923, 11.083], [7.491, 9.409, 8.339], [9.236, 10.458, 5.252], [0.541, 7.594, 7.77], [10.444, 9.637, 11.609], [6.641, 9.567, 5.223], [3.904, 3.24, 8.431], [10.012, 4.357, 8.801], [6.605, 9.568, 9.744], [6.643, 8.289, 7.538], [3.845, 6.76, 9.558], [7.9, 4.595, 11.558], [0.973, 10.012, 12.72], [7.672, 0.173, 7.33], [9.655, 8.21, 12.002], [0.144, 10.117, 7.537], [0.609, 8.67, 5.368], [5.844, 3.1, 6.667], [0.024, 8.908, 8.618], [0.727, 7.261, 6.169], [7.322, 1.73, 5.144], [10.077, 6.685, 11.664], [2.324, 4.065, 11.946], [2.495, 6.24, 10.276], [1.306, 0.767, 5.612], [0.179, 10.134, 5.907], [5.472, 8.932, 10.737], [0.671, 2.4, 7.585], [8.315, 3.017, 11.663], [3.73, 6.478, 6.436], [7.495, 7.1, 5.409], [4.477, 1.322, 10.118], [7.357, 3.101, 6.05], [3.752, 8.471, 16.782], [2.827, 5.795, 16.281], [7.672, 6.848, 23.697], [1.208, 3.495, 19.961], [0.271, 3.277, 18.167], [8.82, 1.598, 24.125], [1.903, 3.125, 15.719], [9.146, 3.349, 22.312], [8.318, 2.652, 16.898], [10.022, 0.256, 17.85], [3.57, 5.094, 24.122], [1.172, 3.345, 22.119], [1.133, 8.597, 24.078], [6.318, 10.222, 19.991], [9.176, 1.893, 18.663], [8.821, 8.596, 24.125], [7.028, 3.997, 17.544], [6.421, 3.35, 22.112], [3.408, 6.863, 17.875], [5.121, 3.248, 19.777], [0.847, 6.894, 19.914], [7.672, 3.348, 23.698], [3.576, 8.602, 24.121], [6.38, 8.599, 24.066], [5.012, 8.6, 22.592], [10.154, 7.347, 18.294], [10.264, 8.598, 22.603], [3.575, 1.598, 24.121], [5.186, 5.17, 20.415], [3.891, 3.348, 22.304], [10.391, 8.668, 20.43], [5.406, 6.991, 18.119], [1.909, 5.383, 18.719], [3.896, 6.849, 22.312], [3.086, 2.942, 19.536], [5.011, 1.6, 22.592], [7.675, -0.153, 23.698], [1.131, 1.6, 24.08], [10.263, 1.599, 22.604], [2.425, 3.347, 23.702], [6.352, 6.857, 19.962], [5.738, -0.183, 18.058], [9.144, 6.851, 22.307], [6.375, 5.099, 24.069], [2.425, 6.848, 23.703], [6.422, 6.847, 22.11], [1.174, 6.851, 22.118], [2.482, 7.83, 19.342], [3.895, -0.149, 22.305], [7.441, 5.344, 16.02], [7.588, 8.409, 19.717], [2.43, -0.152, 23.704], [7.711, 5.686, 18.664], [5.774, 8.772, 16.919], [7.93, 8.354, 17.019], [10.433, 1.935, 20.344], [7.233, 3.002, 19.269], [1.128, 5.102, 24.07], [10.206, 5.522, 16.154], [8.818, 5.101, 24.122], [5.009, 5.098, 22.594], [1.288, 4.585, 16.849], [6.379, 1.601, 24.065], [5.199, 8.534, 20.468], [10.56, 5.107, 20.515], [8.695, 6.511, 17.119], [5.108, 3.585, 17.759], [9.148, -0.152, 22.312], [1.174, -0.153, 22.123], [6.423, -0.153, 22.112], [9.248, 9.194, 18.831], [10.259, 5.101, 22.598], [7.068, 0.822, 14.061], [5.857, 9.172, 15.008], [7.651, 7.783, 14.129], [4.078, 4.016, 14.912], [2.28, -0.154, 19.931], [3.38, 8.647, 14.271], [8.168, 0.355, 19.578], [0.581, 0.826, 14.895], [9.033, 5.563, 12.258], [3.366, 1.481, 17.275], [9.114, 3.751, 14.784], [5.183, 1.368, 20.466]]}, "run_times": ["melt and quench of 2 cells with the learned potential PET-MAD, 64 runs (156 atoms): 1,839 to 5,260 s each on 4 vCPUs (AMD EPYC, Intel Xeon).", "r²SCAN relaxation, 122 runs (156 atoms): 89 to 1,435 s each on 16 vCPUs (AMD EPYC, Intel Xeon).", "HSE06 single point, 4 runs (156 atoms): 441 to 870 s each on 16 vCPUs (AMD EPYC, Intel Xeon)."]}